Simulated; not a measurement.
{"formula": "Ga(NH3)F3", "space_group": "Aem2", "property": "surface energy and band edges", "of": {"face": "(1 2 0)", "terminations": ["half a plane of H4F2, with N at 0.49 Å beneath it as cut", "half a plane of H4F2, with N at 0.49 Å beneath it as cut"]}, "method": {"name": "r²SCAN+rVV10 on a slab, with HSE06 for the band edges that are marked so", "program": "dft", "known_error": "In our tests on ten faces, ionisation energies were on average 0.4 eV off in HSE06 and 0.8 in r²SCAN, and up to 1.1 and 1.7 too low (MgO), and seven faces' affinities 0.3 and 0.4 eV off on average, and up to 0.9 and 1.2; the surface energy is untested."}, "notes": ["The band edges are the crystal's own, and leave out the face's states in the gap, which either side may hold.", "Layers, chains or molecules can stay where the learned potential left them, with forces under the limit, so the outer atoms' moves are unsure.", "The cut leaves half of one plane on each side, and a face that ends in a whole plane can have very different values.", "The cut breaks 6.9 Ga–F (1.92 to 1.94 Å) bonds per nm², besides 10.4 H···F (1.86 to 1.98 Å) hydrogen bonds, for the two new faces together.", "The slab's two sides end in the same planes, but their atoms may lie differently, so its energy and stress are their means, and any pair of numbers has one for each.", "The slab is bare and stoichiometric. A learned potential (PET-OMat) chose its cut and starting positions, from which r²SCAN+rVV10 relaxed it, with its middle held. A reconstruction may have been missed.", "The remaining notes are on the crystal's structure and ground state.", "The gap in r²SCAN+rVV10 is typically 20 to 30% too narrow, by our tests."], "caution": "Some of these results are doubtful; see the notes after them.", "structure": {"cell": {"a": 5.416, "b": 5.428, "c": 9.566}, "sites": [["Ga", "4c", 0.2514, 0.25, 0], ["N", "4c", 0.2022, 0.25, 0.2038], ["H", "4c", 0.0198, 0.25, 0.2319], ["H", "8d", 0.2813, 0.0981, 0.2481], ["F", "4a", 0, 0, 0.4765], ["F", "4b", 0.5, 0, 0.0175], ["F", "4c", 0.2951, 0.25, 0.8087]], "relaxed_in": "r²SCAN+rVV10", "starting_structure": "a measured one from the Crystallography Open Database", "slab": {"atoms": 128, "thickness_A": 19.4, "surface_cell": {"a": 7.72, "b": 7.72, "gamma": 103.4}}}, "values": {"mean_surface_energy_J_per_m2": 0.69, "ionisation_energy_eV": [9.31, 8.93], "electron_affinity_eV": [2.97, 2.59], "ionisation_energy_hse06_eV": [10.23, 9.85], "electron_affinity_hse06_eV": [2.55, 2.17], "filled_surface_states_above_valence_top_eV": 0.78, "mean_tensile_surface_stress_averaged_over_directions_N_per_m": 0.1, "outer_atoms_move_out_from_slab_middle_A": [{"H": {"least": -0.66, "greatest": 0.71}, "F": 0.67}, {"H": {"least": -0.69, "greatest": 0.76}, "F": -0.13}]}, "ground_state": {"method": "r²SCAN+rVV10", "program": "dft", "energy_above_hull_meV_per_atom": 0, "magnetic_order": "none"}, "notes_on_the_results": {"notes": ["Relaxing moves F atoms by up to 1.7 Å, so the values are of a face that has rearranged, and may no longer end as it was cut.", "The gap is wider than any in our tests, so the band edges may be off by more than in those.", "Another cut of this face, which the learned potential puts about as low or lower, wasn't calculated to the end or failed a check."]}, "run_times": {"this_property": ["The learned potential PET-OMat, first guess at the structure, which DFT may not use (16 atoms): 8 s on 4 vCPUs (AMD EPYC).", "The learned potential PET-OMat, screening and relaxations of candidate slabs, 5 runs (at most 128 atoms): from 2.2 min (1 face) to 12 min (12 faces) on 16 vCPUs (AMD EPYC), summing to 26 min.", "r²SCAN+rVV10 relaxation in a fixed cell, 10 runs (9 k-points, cell with vacuum): from 11 s (32 atoms, 8 steps) to 2.2 min (128 atoms, 9 steps) on 16 vCPUs, summing to 10 min.", "r²SCAN+rVV10 single point, 24 runs: from 8 s (48 atoms, 16 k-points, cell with vacuum) to 3.3 min (80 atoms, 80 k-points, cell with vacuum) on 16 vCPUs, summing to 19 min.", "r²SCAN+rVV10 single point, 8 runs: from 11 s (16 atoms, 80 k-points) to 32 s (32 atoms, 42 k-points) on 4 vCPUs (Intel Xeon), summing to 2.7 min.", "r²SCAN+rVV10 single point with band energies, 5 runs (cell with vacuum): from 25 s (48 atoms, 16 k-points, bands at 38 k-points) to 1.9 min (128 atoms, 9 k-points, bands at 20 k-points) on 16 vCPUs, summing to 5.7 min.", "r²SCAN+rVV10 single point with band energies, 2 runs (16 atoms, bands at 1 k-point): 11 s (36 k-points) and 13 s (64 k-points) on 4 vCPUs (Intel Xeon).", "HSE06 single point with band energies (16 atoms, 36 k-points, bands at 3 k-points): 16 s on 16 vCPUs (Intel Xeon).", "HSE06 single point, 4 runs (cell with vacuum): from 18 s (32 atoms, 9 k-points) to 96 s (80 atoms, 4 k-points) on 16 vCPUs, summing to 3.6 min.", "Together these used 18 vCPU-hours.", "These runs were for 9 cuts of its faces together."]}}